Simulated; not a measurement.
{"formula": "Co5Al", "space_group": "Cmmm", "property": "Bader charges", "method": {"name": "r²SCAN, with Bader's analysis of the density", "program": "our DFT code", "known_error": "In our tests on over 100 crystals, our DFT code's and VASP's mean charges of an element differed by 0.01 e in the median, and by about 0.3 e at most, in perchlorates, where our DFT code's match a calculation with all the electrons."}, "notes": ["Sites are numbered by element in the order of the structure's list, and are given only where an element's atoms differ by 0.05 e or more.", "A Bader charge is not an oxidation state: in a salt it's usually smaller, and in an alloy it also counts how the atoms share the space.", "Our own script averages the atoms' charges, and gives any maximum of the density on a bond between two like atoms of a non-metal or metalloid to those atoms.", "Electrons between the atoms, as in an electride, count as an atom's unless the density has a maximum there.", "The remaining notes are on the crystal's structure and ground state.", "r²SCAN puts the magnetic metals Cr, Fe and Co too low in energy beside many of their compounds, so one that has been made can seem unstable, most of all where that element is among its competing phases.", "r²SCAN can give a metal moments that are too large, or that the real one lacks, and can choose the wrong order."], "values": {"mean_charges_e": {"Co": -0.38, "Al": 1.88}, "charges_of_unlike_sites_e": {"Co1": -0.62, "Co2": -0.33, "Co3": -0.3}, "mean_basin_volumes_Å3": {"Co": 12.4, "Al": 5.6}}, "structure": {"cell": {"a": 3.573, "b": 10.508, "c": 3.594}, "sites": [["Co", "2a", 0, 0, 0], ["Co", "4i", 0, 0.3298, 0], ["Co", "4j", 0, 0.1721, 0.5], ["Al", "2c", 0.5, 0, 0.5]], "relaxed_in": "r²SCAN", "starting_structure": "a calculated one from the Alexandria database"}, "ground_state": {"method": "r²SCAN", "program": "our DFT code", "energy_above_hull_meV_per_atom": 73, "magnetic_order": "ferromagnetic"}, "run_times": {"this_property": ["Our DFT code, r²SCAN single point with Bader charges (6 atoms, 1,344 k-points, spin-polarised): 84 s on 4 vCPUs (AMD EPYC)."]}}